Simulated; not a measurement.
{"formula": "Y4PtTe2Se", "space_group": "P2/m", "property": "plasma frequency and Fermi velocity", "method": {"name": "r²SCAN+rVV10", "program": "The DFT code and BoltzTraP2 26.3.1", "known_error": "In our tests on 28 metals, its plasma frequencies missed the measured ones by 13% in the median and were mostly too high, most of all in the magnets Fe and FeSn, at 1.7 and 2.6 times the measured."}, "notes": ["BoltzTraP2 interpolated the bands from 1921 irreducible k-points. The sums over the Fermi surface are at 300 K, without spin–orbit coupling. The plasma frequency is Drude's, unscreened. All electrons are taken to have one mean free path λ, which isn't calculated. Correlations that make electrons heavier are left out."], "values": {"plasma_frequency_eV": 2.41, "rms_fermi_velocity_1e5_m_per_s": 3.44, "resistivity_times_mean_free_path_1e-16_ohm_m2": 31.6, "lowest_plasma_frequency_eV": 2.01, "highest_plasma_frequency_eV": 2.72, "resistivity_times_mean_free_path_along_best_axis_1e-16_ohm_m2": 25.2, "resistivity_times_mean_free_path_along_worst_axis_1e-16_ohm_m2": 43.5}, "structure": {"cell": {"a": 7.388, "b": 4.123, "c": 7.46, "beta": 108.86}, "sites": [["Y", "2m", 0.2508, 0, 0.7769], ["Y", "2n", 0.2216, 0.5, 0.2109], ["Pt", "1a", 0, 0, 0], ["Te", "1f", 0, 0.5, 0.5], ["Te", "1g", 0.5, 0, 0.5], ["Se", "1e", 0.5, 0.5, 0]], "relaxed_in": "r²SCAN+rVV10", "starting_structure": "a calculated one from the Alexandria database"}, "ground_state": {"method": "r²SCAN+rVV10", "program": "dft", "energy_above_hull_meV_per_atom": 27, "magnetic_order": "none"}, "notes_on_the_results": {"notes": ["The plasma frequency is 2.72 eV at 3° from [101], 2.43 along b and 2.01 at 3° from [10−1], with a root mean square of 2.41. On their own k-mesh, these sums have 0.50 states per eV and atom at the Fermi level.", "The resistivity times λ is 25.2 × 10⁻¹⁶ Ω m² along [101], 31.0 along b and 43.5 at 2° from [10−1], with a harmonic mean of 31.6."]}, "run_times": {"this_property": ["r²SCAN+rVV10 single point with band energies, 7 runs (8 atoms, 240 k-points): from 11 s (bands at 100 k-points) to 35 s (bands at 1,921 k-points) on 16 vCPUs (AMD EPYC), summing to 2.1 min.", "BoltzTraP2, band interpolation and Boltzmann transport, 4 runs (8 atoms, 4 bands): from 3 s (100 irreducible k-points) to 22 s (1,921 irreducible k-points) on 4 vCPUs (AMD EPYC), summing to 33 s.", "Together these used 36 vCPU-minutes."]}}